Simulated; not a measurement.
{"formula": "V2Si2O7", "space_group": "Fd-3m", "property": "band gap and magnetic moments under pressure", "method": {"name": "r²SCAN+U (U = 1 eV on V), from cells of slightly less and more volume with the shape and atoms relaxed, at 0 K", "program": "dft", "known_error": "In our tests of r²SCAN on nine mostly stiff crystals without moments, the gap's dE/d ln V was on average 1.0 eV from the measured one and its dE/dP 7 meV per GPa, though a soft crystal's error per GPa can be many times that, and those tests say nothing of a magnet's slopes."}, "notes": ["The remaining notes are on the crystal's structure and ground state.", "In our tests on oxides, the gap in r²SCAN with a U missed measured ones by 0.5 eV on average, and was about as often too wide as too narrow.", "r²SCAN+U can choose the wrong magnetic order, or give one to a crystal that really has none."], "caution": "Some of these results are doubtful; see the notes after them.", "values": {"gap_slope_with_pressure_meV_per_GPa": 3.5, "gap_slope_with_log_volume_eV": -0.99, "least_direct_gap_slope_with_log_volume_eV": -0.99, "log_moment_slope_with_log_volume": 0.22, "hydrostatic_bulk_modulus_GPa": 282}, "structure": {"origin_choice": 2, "cell": {"a": 9.124}, "sites": [["V", "16c", 0, 0, 0], ["Si", "16d", 0.5, 0.5, 0.5], ["O", "8a", 0.125, 0.125, 0.125], ["O", "48f", 0.4226, 0.125, 0.125]], "relaxed_in": "r²SCAN+U (U = 1 eV on V)", "starting_structure": "a calculated one from the Alexandria database"}, "ground_state": {"method": "r²SCAN+U", "program": "dft", "energy_above_hull_meV_per_atom": 75, "band_gap_eV": 2.1, "magnetic_order": "ferromagnetic"}, "notes_on_the_results": {"notes": ["With 2% less and more volume (steps of 0.02 in ln V), and the shape and atoms relaxed, in the same magnetic order, the pressure changes by +5.88 and −5.41 GPa, which is a bulk modulus of 282 GPa.", "The r²SCAN+U gap changes by +19 meV when squeezed and by −20 meV when stretched, so dE/d ln V is −0.99 eV and dE/dP is 3.5 meV per GPa.", "The gap stays direct, so the least direct gap has nearly the same slope.", "The integral of the spin density's size, which is 0.39 μB per atom, changes by −0.43% when squeezed and by +0.45% when stretched, so d ln m/d ln V is 0.22. The net moment doesn't change.", "A slope of under 1 eV in the volume is within the method's error, so even its sign is unsure.", "The remaining notes are on the crystal's structure and ground state.", "Another structure of this formula, one from the Materials Project in space group P-1, lies 30 meV per atom below the crystal."]}, "run_times": {"this_property": ["r²SCAN+U relaxation in a fixed cell, 3 runs (22 atoms, 6×6×6 k-mesh, spin-polarised, 3 steps): 11 to 16 s each on 16 vCPUs (AMD EPYC), summing to 41 s.", "r²SCAN+U single point with band energies, 3 runs (22 atoms, 6×6×6 k-mesh, bands at 25 k-points, spin-polarised): 8 to 11 s each on 16 vCPUs (AMD EPYC), summing to 29 s.", "Together these used 19 vCPU-minutes."]}}